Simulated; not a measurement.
{"formula": "Hf4Bi3S", "space_group": "Pmmn", "property": "Bader charges", "method": {"name": "r²SCAN+rVV10, with Bader's analysis of the density", "program": "our DFT code", "known_error": "In our tests on over 100 crystals, our DFT code's and VASP's mean charges of an element differed by 0.01 e in the median, and by about 0.3 e at most, in perchlorates, where our DFT code's match a calculation with all the electrons."}, "notes": ["Sites are numbered by element in the order of the structure's list, and are given only where an element's atoms differ by 0.05 e or more.", "A Bader charge is not an oxidation state: in a salt it's usually smaller, and in an alloy it also counts how the atoms share the space.", "Our own script averages the atoms' charges, and gives any maximum of the density on a bond between two like atoms of a non-metal or metalloid to those atoms.", "Electrons between the atoms, as in an electride, count as an atom's unless the density has a maximum there.", "The values leave out spin–orbit coupling."], "structure": {"origin_choice": 2, "cell": {"a": 5.197, "b": 10.441, "c": 7.474}, "sites": [["Hf", "2a", 0.25, 0.25, 0.1047], ["Hf", "2b", 0.25, 0.75, 0.1465], ["Hf", "4e", 0.25, 0.511, 0.8844], ["Bi", "2a", 0.25, 0.25, 0.6829], ["Bi", "4e", 0.25, 0.0085, 0.3098], ["S", "2b", 0.25, 0.75, 0.8019]], "relaxed_in": "r²SCAN+rVV10", "starting_structure": "a calculated one from the Alexandria database"}, "values": {"mean_charges_e": {"Hf": 1.07, "Bi": -0.95, "S": -1.44}, "charges_of_unlike_sites_e": {"Hf1": 1.08, "Hf2": 1.2, "Hf3": 1.01}, "mean_basin_volumes_Å3": {"Hf": 17.6, "Bi": 35.7, "S": 25.3}}, "ground_state": {"method": "r²SCAN+rVV10", "program": "our DFT code", "energy_above_hull_meV_per_atom": 83, "magnetic_order": "none"}, "run_times": {"this_property": ["Our DFT code, r²SCAN+rVV10 single point with Bader charges (16 atoms, 210 k-points): 40 s on 16 vCPUs (Intel Xeon)."]}}